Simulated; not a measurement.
{"formula": "CaLa3Ru", "space_group": "Cm", "property": "Bader charges", "method": {"name": "r²SCAN, with Bader's analysis of the density", "program": "our DFT code", "known_error": "In our tests on over 100 crystals, our DFT code's and VASP's mean charges of an element differed by 0.01 e in the median, and by about 0.3 e at most, in perchlorates, where our DFT code's match a calculation with all the electrons."}, "notes": ["Sites are numbered by element in the order of the structure's list, and are given only where an element's atoms differ by 0.05 e or more.", "A Bader charge is not an oxidation state: in a salt it's usually smaller, and in an alloy it also counts how the atoms share the space.", "Our own script averages the atoms' charges, and gives any maximum of the density on a bond between two like atoms of a non-metal or metalloid to those atoms.", "Electrons between the atoms, as in an electride, count as an atom's unless the density has a maximum there."], "structure": {"cell": {"a": 13.886, "b": 8.008, "c": 6.932, "beta": 109.2}, "sites": [["Ca", "2a", 0, 0, 0], ["Ca", "2a", 0.246, 0, 0.4882], ["La", "2a", 0.4987, 0, 0.9817], ["La", "2a", 0.7485, 0, 0.4918], ["La", "4b", 0.248, 0.2577, 0.9894], ["La", "4b", 0.4959, 0.2519, 0.4932], ["Ru", "2a", 0.6127, 0, 0.7279], ["Ru", "2a", 0.8797, 0, 0.2901]], "relaxed_in": "r²SCAN", "starting_structure": "a calculated one from the Alexandria database"}, "values": {"mean_charges_e": {"Ca": 0.87, "La": 0.39, "Ru": -2.05}, "charges_of_unlike_sites_e": {"Ca1": 1.06, "Ca2": 0.68, "La1": -0.13, "La2": 0.54, "La3": 0.38, "La4": 0.59}, "mean_basin_volumes_Å3": {"Ca": 25.3, "La": 40.6, "Ru": 34.8}}, "ground_state": {"method": "r²SCAN", "program": "our DFT code", "energy_above_hull_meV_per_atom": 42, "magnetic_order": "none"}, "run_times": {"this_property": ["Our DFT code, r²SCAN single point with Bader charges (10 atoms, 216 k-points): 12 s on 16 vCPUs (AMD EPYC)."]}}